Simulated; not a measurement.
{"formula": "LiEu4Ti3O12", "space_group": "P-1", "property": "band gap", "method": {"name": "HSE06, without phonons or spin–orbit coupling", "program": "dft", "known_error": "In our tests HSE06 and r²SCAN disagreed on which magnets are half-metals, as on Co₂MnSi and Co₂FeSi, and we have no test of one spin's gap against measurement."}, "notes": ["HSE06 exaggerates a metal's splitting of the spins, and can make a half-metal of one that really has no such gap, or no moments.", "The calculation keeps the crystal's symmetry, so it could miss a gap that needs orbitals or charges to order, or atoms to pair.", "The remaining notes are on the crystal's structure and ground state.", "r²SCAN can make the volume of a compound of divalent Eu 5% too small. It also binds trivalent Eu too weakly, by about 0.6 eV for each Eu atom beyond its usual error, in our test against measurement.", "r²SCAN can choose the wrong magnetic order in a metal."], "caution": "The crystal's structure or ground state is in some doubt; see the notes after the results.", "structure": {"cell": {"a": 5.416, "b": 5.551, "c": 7.732, "alpha": 90.39, "beta": 90.53, "gamma": 89.97}, "sites": [["Li", "1a", 0, 0, 0], ["Eu", "2i", 0.0141, 0.4387, 0.2307], ["Eu", "2i", 0.4913, 0.9571, 0.2359], ["Ti", "1b", 0, 0, 0.5], ["Ti", "1e", 0.5, 0.5, 0], ["Ti", "1h", 0.5, 0.5, 0.5], ["O", "2i", 0.0892, 0.9746, 0.7353], ["O", "2i", 0.2129, 0.707, 0.4492], ["O", "2i", 0.2126, 0.6917, 0.0419], ["O", "2i", 0.2927, 0.2118, 0.4528], ["O", "2i", 0.3085, 0.213, 0.0396], ["O", "2i", 0.4157, 0.4819, 0.7448]], "relaxed_in": "r²SCAN", "starting_structure": "a guess, made by putting other elements into another crystal's structure, and relaxing or resizing it with learned potentials"}, "values": {"band_gap_eV": 0.0, "gap_of_one_spin_eV": 3.7}, "ground_state": {"method": "r²SCAN", "program": "dft", "energy_above_hull_meV_per_atom": 6, "band_gap_eV": 0.0, "magnetic_order": "ferromagnetic"}, "notes_on_the_results": {"notes": ["It is a half-metal in HSE06: the minority spin has a gap of 3.70 eV, with the Fermi level about 3.1 eV above the gap's lower edge.", "In r²SCAN it is a half-metal too.", "The remaining notes are on the crystal's structure and ground state.", "Its Eu has a moment of about 6 μB, which marks it as trivalent, or nearly so. The real trivalent ion has no moment in its ground state, since its orbital moment, which is left out here, cancels its spin. r²SCAN also puts its one empty majority-spin 4f level at or just above the Fermi level, which closes any real gap or makes it far too narrow.", "The ground state's Fermi level lies less than 0.1 eV above a gap of about 0.4 eV, with 1 electron between them for every 20 atoms, and about 0.2 eV below a gap of about 1.0 eV, with 3 holes between them for every 20 atoms. r²SCAN puts europium's filled 4f states too high, which often closes a gap, and then makes its magnetic order unreliable. In that functional the crystal's electrons nearly fill whole bands, so the real one may well be a semiconductor."]}, "run_times": {"this_property": ["HSE06 single point with band energies, 2 runs (20 atoms, 64 k-points, bands at 5 k-points, spin-polarised): 4.6 to 5.0 min each on 16 vCPUs (Intel Xeon).", "PBEsol+U single point, 2 runs (20 atoms, 12 k-points, spin-polarised): 19 to 21 s each on 4 vCPUs (Intel Xeon).", "PBEsol+U search for the lowest filling of the orbitals (20 atoms, 12 k-points, spin-polarised, light settings): 3.0 min on 4 vCPUs (Intel Xeon).", "Together these used 2.8 vCPU-hours."]}}